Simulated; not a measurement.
{"material": "amorphous SiO₂/largely crystalline HfO₂ with an oxide layer of 75% Nb and 25% La", "family": "dipole layers between amorphous silica and largely crystalline hafnia", "design": {"dopant": "Nb", "codopant": "La", "share": 25}, "added_cations_1e14_per_cm2": {"La": 1.81, "Nb": 5.44}, "method": "Learned potentials made this structure. NEP89 quenched the two films, and PET-MAD relaxed them, and then, with every mass set to 25 u, melted the middle of the stack at 5000 K, held it at 3200 K for 4.5 ps, cooled it to 1400 K in 9 ps and then to 100 K, and relaxed it. r²SCAN at 500 eV (PAW, Γ point, dipole correction) then relaxed it for up to 12 steps, towards 0.12 eV/Å. Atoms tagged 0 stayed where the potentials put them, and those tagged 2 moved as one body. The undoped stacks' and crystalline oxides' values were calculated beforehand in the DFT code, with the same PAW files. A threshold shift is the vacuum step of a blank, which is the same stack with a layer of HfO₂, less this stack's.", "check_against_measurements": "This method missed its check: for six elements, differences between mean shifts were 0.32 V off, where 0.25 was allowed and predicting no change gives 0.44. That supports a large change's direction, and not its size. The other quantities are unchecked. No measured shift was compared for Nb.", "limits": "There is no silicon channel, gate metal or fixed charge, and the layer was put at the interface by hand. The potentials have no explicit long-range electrostatics. PET-MAD's energies favour large dipoles more than r²SCAN's do, so it probably exaggerates differences between layers. The slab's free faces can set its gap. The melt's height is fixed by an assumed volume for each oxide, which the added thickness mostly repeats.", "note": "This is one small glass. Its step scatters from glass to glass by 0.6 to 1.2 V, depending on the layer, so only the mean of many is a prediction. A state's shares are as the DFT code divides it among the atoms, and another division would give other shares.", "zero_of_the_shifts": "The blank only adds HfO₂ to HfO₂, which should shift nothing, yet its vacuum step lies 0.26 ± 0.05 V from that of the stack with no layer, for an unknown cause. So the zero of these shifts is unsure by about that much, and those from the blank were mostly more negative than the measured ones. This layer's mean shift is negative from the blank and positive from the stack with no layer, so the calculation doesn't show which way it moves a threshold.", "threshold_shift_of_all_cells_V": {"mean": -0.256, "standard_error": 0.071, "cells": 127, "mean_from_the_stack_with_no_layer": 0.009}, "r2SCAN": {"vacuum_step_hafnia_less_silica_eV": -1.873, "slab_gap_eV": 3.108, "highest_filled_state_shares": {"Si": 0.0, "O": 0.94, "Hf": 0.04, "Nb": 0.01, "La": 0.0}, "lowest_empty_state_shares": {"Si": 0.01, "O": 0.32, "Hf": 0.02, "Nb": 0.65, "La": 0.01}, "threshold_shift_V": -0.219, "largest_force_left_eV_per_angstrom": 0.113, "dopants": {"La": {"effective_coordination_number": 4.25, "oxygen_bond_angstrom": 2.373, "share_of_its_oxygens_on_Si": 0.33, "share_of_its_oxygens_on_Hf": 0.33}, "Nb": {"effective_coordination_number": 4.61, "oxygen_bond_angstrom": 1.92, "share_of_its_oxygens_on_Si": 0.22, "share_of_its_oxygens_on_Hf": 0.63}}, "Si_O_Si_bridges": 43, "oxygens_on_one_Si": 10, "O_O_bonds": 0}, "structure_from_the_learned_potentials": {"cell_angstrom": [10.5, 10.5, 30.0], "elements": "Si O Si Si Si O O O O Si O O Si O O O O O Si O O Si O O Si Si O Si O Si O O O O Si O O Si O Si O O O Si Si O Si Si Si O Si O O O Si O O O O O O O O Si O O O O O Si O O O Hf Hf Hf Hf Hf Hf O Hf O Hf O O O O O Hf Hf O O O O Hf O O O Hf O O O O O Hf O O O O Hf Hf Hf Hf O O O O O O O O Hf O Hf O O O Hf O O O O Hf O O O O Hf O Hf O O Hf O Nb Nb O O O La O O La O Nb Nb O O Nb Nb O O O O O O O O O O", "tags": "11110110001110111110001100100110001001000111100100111100011001000011011112122121111121212221122221111212121121221211221111211221112211222222122211111111111111111111111111", "positions_angstrom": [[9.211, 8.798, 11.94], [8.294, 10.122, 12.028], [5.828, 6.442, 11.195], [2.663, 7.88, 9.483], [8.864, 7.868, 6.511], [9.824, 1.814, 12.002], [0.105, 6.362, 18.974], [5.533, 2.681, 6.849], [7.373, 4.471, 6.209], [2.384, 2.802, 9.064], [1.961, 9.294, 20.577], [9.286, 3.705, 10.396], [3.353, 2.173, 13.818], [10.433, 10.126, 8.74], [3.325, 9.374, 9.56], [8.595, 1.143, 9.872], [9.125, 8.212, 10.431], [3.246, 1.613, 9.782], [8.005, 7.413, 9.573], [9.747, 3.645, 5.56], [7.304, 3.575, 8.653], [9.928, 2.061, 5.94], [10.329, 5.925, 15.23], [2.687, 6.393, 13.462], [4.35, 5.27, 8.969], [6.373, 3.944, 7.359], [2.167, 7.36, 10.946], [0.784, 9.171, 7.727], [3.167, 4.187, 8.849], [3.432, 5.1, 14.269], [2.797, 3.697, 13.765], [6.188, 0.344, 5.83], [8.029, 0.079, 7.675], [1.421, 7.861, 8.413], [0.008, 3.2, 11.333], [2.064, 2.247, 7.601], [4.922, 0.519, 8.182], [5.654, 1.012, 12.257], [10.311, 8.581, 6.59], [8.949, 4.845, 6.341], [3.718, 6.763, 9.048], [0.253, 4.071, 12.634], [8.487, 7.031, 16.85], [8.571, 4.434, 9.202], [4.16, 0.29, 9.606], [1.906, 10.106, 7.044], [2.13, 1.106, 6.468], [8.446, 1.132, 11.468], [5.07, 1.144, 6.682], [5.334, 5.141, 7.7], [6.656, 5.109, 13.799], [4.634, 7.229, 11.955], [5.131, 0.255, 10.904], [8.131, 5.84, 9.808], [7.746, 10.481, 6.07], [3.649, 1.097, 5.884], [9.071, 6.394, 5.836], [5.218, 5.193, 10.337], [4.574, 2.139, 12.77], [9.815, 1.931, 7.569], [0.899, 1.515, 5.469], [2.79, 8.976, 12.796], [9.45, 4.824, 7.898], [9.256, 0.728, 8.508], [8.181, 7.773, 7.996], [7.981, 8.925, 5.63], [1.758, 7.766, 17.338], [7.038, 1.813, 11.877], [8.751, 1.072, 5.352], [3.089, 7.495, 12.275], [6.537, 7.608, 10.276], [1.189, 2.998, 10.182], [3.467, 6.37, 19.237], [7.054, 9.214, 24.218], [6.993, 5.491, 16.941], [8.804, 6.629, 23.119], [5.301, 1.378, 23.117], [5.399, 7.613, 19.204], [5.301, 6.627, 23.121], [7.228, 3.253, 19.895], [7.021, 5.063, 20.604], [2.545, 8.812, 15.21], [0.072, 5.058, 20.501], [5.526, 6.85, 17.378], [1.8, 0.008, 24.588], [8.796, 6.13, 21.01], [0.056, 5.221, 22.64], [8.745, 1.512, 16.508], [0.053, 9.216, 24.219], [1.801, 6.628, 23.124], [0.049, 10.47, 22.635], [3.604, 8.812, 18.734], [8.774, 0.746, 20.965], [3.55, 10.465, 22.633], [0.052, 3.964, 24.221], [7.053, 2.491, 22.829], [1.8, 2.814, 24.645], [5.214, 9.28, 20.534], [8.503, 2.739, 18.334], [4.959, 4.024, 20.431], [7.319, 8.706, 19.35], [8.803, 8.065, 24.646], [10.219, 1.134, 18.694], [5.301, 0.006, 24.59], [6.928, 10.487, 20.384], [0.053, 7.746, 22.829], [1.942, 4.025, 20.331], [5.453, 6.46, 20.931], [8.8, 0.007, 24.594], [1.712, 7.697, 19.402], [8.803, 1.378, 23.119], [3.552, 9.214, 24.217], [0.187, 0.131, 20.479], [1.802, 8.068, 24.648], [5.312, 1.288, 20.914], [9.63, 9.271, 17.308], [7.054, 10.464, 22.633], [3.551, 7.74, 22.832], [4.838, 9.908, 16.504], [6.3, 3.571, 17.498], [7.322, 6.104, 18.93], [5.374, 2.579, 19.02], [0.052, 2.498, 22.826], [3.573, 0.006, 20.419], [7.977, 9.209, 15.191], [7.053, 7.741, 22.83], [8.799, 5.256, 24.591], [1.498, 6.922, 15.534], [9.702, 3.592, 19.686], [6.862, 1.088, 18.662], [5.302, 2.814, 24.643], [3.548, 5.213, 22.637], [8.936, 7.644, 18.694], [0.182, 8.334, 14.666], [7.05, 5.215, 22.635], [3.551, 2.491, 22.83], [5.3, 5.255, 24.593], [3.551, 3.962, 24.221], [8.804, 2.815, 24.646], [1.799, 1.38, 23.115], [1.92, 0.255, 17.196], [5.302, 8.065, 24.644], [7.052, 3.962, 24.219], [1.802, 5.257, 24.6], [1.337, 9.845, 13.733], [3.174, 9.366, 16.918], [3.785, 1.966, 15.434], [1.129, 2.729, 16.642], [1.843, 1.216, 20.991], [9.826, 3.716, 14.754], [5.881, 0.1, 13.554], [5.04, 5.038, 14.165], [6.579, 0.591, 15.547], [1.767, 6.452, 21.059], [2.795, 2.224, 17.104], [10.241, 0.399, 16.881], [0.313, 0.384, 15.038], [2.848, 5.451, 15.723], [3.386, 5.067, 20.564], [8.837, 7.662, 14.949], [8.712, 4.231, 17.054], [7.262, 6.201, 14.901], [2.259, 1.034, 13.463], [8.742, 7.674, 13.004], [3.82, 1.145, 18.678], [6.761, 5.742, 12.317], [3.657, 3.53, 18.017], [0.202, 9.412, 12.3], [7.496, 3.791, 14.144], [10.287, 8.782, 19.721]]}, "structure_after_r2SCAN": {"cell_angstrom": [10.5, 10.5, 30.0], "elements": "Si O Si Si Si O O O O Si O O Si O O O O O Si O O Si O O Si Si O Si O Si O O O O Si O O Si O Si O O O Si Si O Si Si Si O Si O O O Si O O O O O O O O Si O O O O O Si O O O Hf Hf Hf Hf Hf Hf O Hf O Hf O O O O O Hf Hf O O O O Hf O O O Hf O O O O O Hf O O O O Hf Hf Hf Hf O O O O O O O O Hf O Hf O O O Hf O O O O Hf O O O O Hf O Hf O O Hf O Nb Nb O O O La O O La O Nb Nb O O Nb Nb O O O O O O O O O O", "tags": "11110110001110111110001100100110001001000111100100111100011001000011011112122121111121212221122221111212121121221211221111211221112211222222122211111111111111111111111111", "positions_angstrom": [[9.337, 8.891, 11.847], [8.357, 10.165, 12.001], [5.865, 6.491, 11.147], [2.674, 7.895, 9.466], [8.864, 7.868, 6.511], [9.88, 1.859, 11.995], [0.293, 6.798, 18.832], [5.533, 2.681, 6.849], [7.373, 4.471, 6.209], [2.384, 2.802, 9.064], [2.138, 9.724, 20.492], [9.293, 3.716, 10.392], [3.45, 2.408, 13.688], [10.433, 10.126, 8.74], [3.355, 9.378, 9.561], [8.617, 1.178, 9.865], [9.181, 8.265, 10.366], [3.228, 1.606, 9.787], [8.044, 7.434, 9.565], [9.747, 3.645, 5.56], [7.304, 3.575, 8.653], [9.928, 2.061, 5.94], [10.508, 6.246, 15.205], [2.808, 6.638, 13.489], [4.35, 5.27, 8.969], [6.373, 3.944, 7.359], [2.187, 7.414, 10.95], [0.784, 9.171, 7.727], [3.167, 4.187, 8.849], [3.55, 5.304, 14.248], [2.933, 3.95, 13.615], [6.188, 0.344, 5.83], [8.029, 0.079, 7.675], [1.421, 7.861, 8.413], [0.034, 3.251, 11.319], [2.064, 2.247, 7.601], [4.922, 0.519, 8.182], [5.691, 1.137, 12.2], [10.311, 8.581, 6.59], [8.949, 4.845, 6.341], [3.718, 6.763, 9.048], [0.294, 4.15, 12.599], [8.636, 7.4, 16.743], [8.569, 4.446, 9.202], [4.17, 0.306, 9.604], [1.906, 10.106, 7.044], [2.13, 1.106, 6.468], [8.504, 1.183, 11.457], [5.07, 1.144, 6.682], [5.334, 5.141, 7.7], [6.759, 5.257, 13.781], [4.688, 7.312, 11.892], [5.173, 0.332, 10.879], [8.164, 5.861, 9.817], [7.746, 10.481, 6.07], [3.649, 1.097, 5.884], [9.071, 6.394, 5.836], [5.238, 5.221, 10.33], [4.673, 2.344, 12.644], [9.815, 1.931, 7.569], [0.899, 1.515, 5.469], [2.919, 9.162, 12.666], [9.45, 4.824, 7.898], [9.256, 0.728, 8.508], [8.181, 7.773, 7.996], [7.981, 8.925, 5.63], [2.039, 8.094, 17.223], [7.111, 1.884, 11.866], [8.751, 1.072, 5.352], [3.167, 7.65, 12.216], [6.571, 7.652, 10.231], [1.197, 3.03, 10.17], [3.668, 6.782, 19.111], [7.253, 9.654, 24.085], [7.128, 5.883, 16.866], [9.003, 7.069, 22.986], [5.5, 1.818, 22.984], [5.592, 8.046, 19.086], [5.501, 7.067, 22.988], [7.4, 3.665, 19.774], [7.212, 5.482, 20.476], [2.718, 9.151, 15.089], [0.255, 5.498, 20.36], [5.694, 7.299, 17.249], [2.0, 0.448, 24.455], [8.99, 6.574, 20.88], [0.256, 5.661, 22.507], [8.955, 1.913, 16.348], [0.252, 9.656, 24.086], [2.001, 7.068, 22.991], [0.248, 10.91, 22.502], [3.763, 9.224, 18.663], [8.964, 1.189, 20.84], [3.749, 10.905, 22.5], [0.252, 4.404, 24.088], [7.252, 2.931, 22.696], [1.999, 3.254, 24.512], [5.42, 9.705, 20.419], [8.697, 3.106, 18.252], [5.141, 4.454, 20.29], [7.511, 9.157, 19.202], [9.003, 8.505, 24.513], [10.372, 1.534, 18.576], [5.501, 0.446, 24.457], [7.124, 10.917, 20.253], [0.252, 8.186, 22.696], [2.12, 4.472, 20.197], [5.641, 6.882, 20.811], [8.999, 0.447, 24.461], [1.891, 8.136, 19.296], [9.003, 1.818, 22.986], [3.752, 9.654, 24.084], [0.382, 0.564, 20.352], [2.001, 8.508, 24.515], [5.503, 1.713, 20.777], [9.818, 9.667, 17.191], [7.253, 10.904, 22.5], [3.751, 8.18, 22.699], [5.053, 10.205, 16.46], [6.431, 4.022, 17.412], [7.481, 6.552, 18.831], [5.536, 2.994, 18.889], [0.251, 2.938, 22.693], [3.761, 0.409, 20.288], [8.229, 9.457, 14.976], [7.252, 8.181, 22.697], [8.998, 5.696, 24.458], [1.704, 7.209, 15.449], [9.868, 4.027, 19.59], [7.048, 1.508, 18.522], [5.502, 3.254, 24.51], [3.748, 5.653, 22.504], [9.123, 8.079, 18.559], [0.383, 8.587, 14.527], [7.249, 5.655, 22.502], [3.75, 2.931, 22.697], [5.499, 5.695, 24.46], [3.75, 4.402, 24.088], [9.003, 3.255, 24.514], [1.999, 1.82, 22.982], [2.092, 0.574, 17.116], [5.502, 8.505, 24.511], [7.252, 4.402, 24.086], [2.001, 5.697, 24.467], [1.468, 10.068, 13.563], [3.359, 9.7, 16.793], [3.853, 2.224, 15.309], [1.223, 2.973, 16.546], [2.04, 1.652, 20.851], [9.887, 4.007, 14.749], [5.86, 0.262, 13.528], [5.161, 5.264, 14.228], [6.82, 0.778, 15.407], [1.959, 6.9, 20.928], [2.933, 2.551, 17.0], [10.452, 0.798, 16.738], [0.492, 0.621, 14.917], [2.917, 5.615, 15.687], [3.577, 5.497, 20.433], [9.053, 7.869, 14.828], [8.865, 4.604, 16.982], [7.464, 6.375, 14.806], [2.364, 1.274, 13.294], [8.954, 7.734, 12.906], [3.997, 1.531, 18.544], [6.812, 5.833, 12.279], [3.809, 3.887, 17.853], [0.313, 9.57, 12.148], [7.554, 3.914, 14.127], [10.484, 9.214, 19.592]]}, "run_times": ["melt and quench of 2 cells with the learned potential PET-MAD, 64 runs (170 atoms): 2,543 to 5,488 s each on 4 vCPUs (AMD EPYC, Intel Xeon).", "r²SCAN relaxation, 128 runs (170 atoms): 110 to 845 s each on 16 vCPUs (AMD EPYC, Intel Xeon).", "HSE06 single point, 4 runs (170 atoms): 463 to 545 s each on 16 vCPUs (AMD EPYC)."]}